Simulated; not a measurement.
{"formula": "NbO2F", "space_group": "Cc", "property": "Raman spectrum", "method": {"name": "harmonic modes at Γ, from force constants, Born charges and Raman tensors by perturbation theory in r²SCAN, with Placzek's formula for a powder's areas at 532 nm and 300 K, off resonance", "program": "The DFT code, with our own scripts for the modes, their symmetries and their areas", "known_error": "In our tests on 40 insulators, half of 110 measured Raman lines were met within 1.4%, and nine in ten within 7%; the line of largest area was the one that is measured strongest in 8 of 10 crystals (whose spectra we took from memory), and no efficiency was set against a measured one."}, "notes": ["Strongest means of largest area. Widths aren't calculated, and a narrow line may stand taller.", "Only a few kinds of bond are examined in naming a mode's motion, so it may also stretch others.", "Stability away from Γ wasn't calculated.", "The remaining notes are on the crystal's structure and ground state.", "The gap in r²SCAN is typically 20 to 30% too narrow, by our tests."], "caution": "Some of these results are doubtful; see the notes after them.", "structure": {"cell": {"a": 9.389, "b": 5.545, "c": 5.595, "beta": 125.55}, "sites": [["Nb", "4a", 0, 0.2183, 0], ["O", "4a", 0.0391, 0.0274, 0.7668], ["O", "4a", 0.2614, 0.3016, 0.2713], ["F", "4a", 0.4859, 0.0246, 0.7671]], "relaxed_in": "r²SCAN", "starting_structure": "a calculated one from the Materials Project"}, "values": {"lines_allowed_by_symmetry": 21, "strongest_line_cm-1": 200, "strongest_line_percent_of_area": 25, "strongest_line_efficiency_1e-9_per_cm_per_sr": 2300, "total_efficiency_1e-9_per_cm_per_sr": 9100, "lines": [{"frequency_cm-1": 56, "symmetry": "A′", "area_percent_of_strongest": 62, "kinetic_energy_and_motion": "O 50%, F 47%"}, {"frequency_cm-1": 68, "symmetry": "A″", "area_percent_of_strongest": 1, "kinetic_energy_and_motion": "O 66%, F 31%"}, {"frequency_cm-1": 118, "symmetry": "A′", "area_percent_of_strongest": 8, "kinetic_energy_and_motion": "F 40%, O 37%, Nb 23%"}, {"frequency_cm-1": 132, "symmetry": "A′", "area_percent_of_strongest": 9, "kinetic_energy_and_motion": "O 67%, F 21%"}, {"frequency_cm-1": 156, "symmetry": "A″", "area_percent_of_strongest": 14, "kinetic_energy_and_motion": "O 60%, F 23%, Nb 17%"}, {"frequency_cm-1": 180, "symmetry": "A′", "area_percent_of_strongest": 26, "kinetic_energy_and_motion": "O 76%, F 21%"}, {"frequency_cm-1": 200, "symmetry": "A′", "area_percent_of_strongest": 100, "kinetic_energy_and_motion": "F 45%, Nb 36%, O 19%"}, {"frequency_cm-1": 205, "symmetry": "A″", "area_percent_of_strongest": 30, "kinetic_energy_and_motion": "F 55%, Nb 30%, O 15%"}, {"frequency_cm-1": 215, "symmetry": "A″", "area_percent_of_strongest": 2, "kinetic_energy_and_motion": "F 58%, O 36%"}, {"frequency_cm-1": 318, "symmetry": "A″", "area_percent_of_strongest": 1, "kinetic_energy_and_motion": "O 54%, F 26%, Nb 20%"}, {"frequency_cm-1": 352, "symmetry": "A′", "area_percent_of_strongest": 4, "kinetic_energy_and_motion": "Nb 59%, O 30%"}, {"frequency_cm-1": 362, "symmetry": "A″", "area_percent_of_strongest": 1, "kinetic_energy_and_motion": "O 52%, Nb 42%"}, {"frequency_cm-1": 369, "symmetry": "A″", "area_percent_of_strongest": 3, "kinetic_energy_and_motion": "Nb 56%, O 39%"}, {"frequency_cm-1": 402, "symmetry": "A′", "area_percent_of_strongest": 4, "kinetic_energy_and_motion": "O 54%, F 34%"}, {"frequency_cm-1": 412, "symmetry": "A″", "area_percent_of_strongest": 1, "kinetic_energy_and_motion": "O 43%, Nb 38%, F 19%"}, {"frequency_cm-1": 424, "symmetry": "A′", "area_percent_of_strongest": 2, "kinetic_energy_and_motion": "F 48%, O 35%, Nb 17%"}, {"frequency_cm-1": 428, "symmetry": "A″", "area_percent_of_strongest": "<1", "kinetic_energy_and_motion": "F 57%, O 33%"}, {"frequency_cm-1": 563, "symmetry": "A′", "area_percent_of_strongest": 41, "kinetic_energy_and_motion": "O 94%; stretches Nb–O"}, {"frequency_cm-1": 572, "symmetry": "A′", "area_percent_of_strongest": 76, "kinetic_energy_and_motion": "O 94%; stretches Nb–O"}, {"frequency_cm-1": 682, "symmetry": "A″", "area_percent_of_strongest": 10, "kinetic_energy_and_motion": "O 85%; stretches Nb–O"}, {"frequency_cm-1": 1001, "symmetry": "A″", "area_percent_of_strongest": "<1", "kinetic_energy_and_motion": "O 95%; stretches Nb–O"}], "optical_modes_by_where_symmetry_allows_them": {"Raman and infrared": "10A′ + 11A″"}, "mean_electronic_permittivity": 4.26}, "ground_state": {"method": "r²SCAN", "program": "dft", "energy_above_hull_meV_per_atom": 37, "magnetic_order": "none"}, "notes_on_the_results": {"notes": ["The line at 572 cm⁻¹ is 76% as strong as the strongest, so the calculation's error could make them change places.", "In the vibration at 200 cm⁻¹, with the largest move of an atom taken as 0.1 Å, the first-order changes of length include −0.06 to +0.07 Å for Nb–O (1.83 to 2.05 Å long, and changing most at 2.05) and 0.00 to +0.02 Å for Nb–F (2.10 to 2.12 Å long, and changing most at 2.12).", "For the three strongest lines, the sites with at least 15% of the kinetic energy are: F (45%) and Nb (36%) in the A′ line at 200 cm⁻¹; O2 (64%) and O1 (30%) in the A′ line at 572 cm⁻¹; F (47%), O1 (34%) and O2 (16%) in the A′ line at 56 cm⁻¹. An element's sites are numbered in the structure's order.", "With a least direct gap of only 2.78 eV in r²SCAN, the Raman strengths are rough, and in our test a gap of 1.2 eV gave ZnO the wrong strongest line. They grow fast as a gap narrows, so any error in the gap shows in them, and a laser of 2.33 eV that is near the real gap, or above it, gives other strengths, by resonance.", "Polar modes are given at their transverse frequencies, with only the Raman area that is scattered within about 15 cm⁻¹ of those. Their longitudinal and oblique waves scatter at other frequencies, up to 1030 cm⁻¹, and are left out of the lines, the total and the shares.", "The remaining notes are on the crystal's structure and ground state.", "The crystal lies 37 meV per atom above another structure of this formula, one from our own calculations in space group P3_121."]}, "run_times": {"this_property": ["r²SCAN DFPT Γ-point phonons, permittivity and Born charges with their ground state (8 atoms, 5×5×5 k-mesh, further k-points of its own for the field's response): 20 s on 16 vCPUs (AMD EPYC).", "r²SCAN DFPT Raman tensors and χ⁽²⁾ with their ground state (8 atoms, 100 k-points, further k-points of its own for the field's response): 59 s on 16 vCPUs (AMD EPYC).", "Together these used 21 vCPU-minutes."]}}